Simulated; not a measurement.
{"material": "amorphous As₅Se₆₈S₂₇", "nominal_atomic_percent": {"As": 5.0, "S": 27.0, "Se": 68.0}, "how_its_cells_were_made": "A learned potential (a NEP) cooled 6 melts of about 100 atoms (starting temperature 1200 K) at 0.7 K/ps, under 0.3 GPa, and another, PET-MAD, annealed them. VASP, in r²SCAN+rVV10 without spin, then relaxed each glass's atoms and volume at 0 K. The melts were cooled under a load, which was chosen to bring six trial glasses near their measured densities. So fast a quench leaves more disorder than a real glass has, and the composition may really crystallise or unmix.", "cell": "Number 3 of 6. One cell's values scatter about the glass's.", "atoms_in_the_cell": {"As": 4, "S": 27, "Se": 67}, "structure": {"method": "A learned potential's quench, last relaxed in r²SCAN+rVV10 by our DFT code.", "cubic_cell_side_angstrom": 14.261, "positions_angstrom": {"As": [[9.12, 0.79, 1.69], [11.51, 10.12, 1.13], [4.63, 2.13, 11.42], [0.45, 10.64, 4.47]], "S": [[9.22, 5.18, 7.0], [2.85, 6.42, 5.54], [4.05, 11.74, 14.14], [8.44, 7.76, 9.65], [8.01, 13.71, 5.8], [9.97, 2.55, 5.4], [6.78, 2.68, 10.85], [4.68, 2.74, 13.63], [8.18, 6.95, 11.54], [12.36, 8.6, 9.44], [7.56, 9.95, 13.4], [6.84, 11.21, 10.48], [14.11, 12.32, 10.18], [8.2, 6.47, 4.5], [7.38, 3.51, 3.54], [2.05, 7.9, 6.66], [9.41, 3.81, 8.54], [9.51, 3.81, 0.25], [6.85, 5.67, 0.88], [1.97, 0.7, 0.04], [4.25, 12.9, 12.44], [9.36, 1.22, 12.45], [8.78, 8.4, 4.27], [6.59, 7.78, 8.78], [10.75, 4.39, 5.85], [7.62, 4.3, 13.83], [13.92, 5.16, 0.17]], "Se": [[1.65, 10.61, 2.41], [10.84, 4.28, 12.78], [9.19, 14.19, 10.77], [0.93, 14.13, 12.55], [13.93, 10.33, 12.83], [9.01, 12.74, 2.48], [12.87, 0.33, 12.76], [13.91, 5.42, 8.88], [11.87, 13.36, 0.22], [5.75, 12.36, 1.21], [3.65, 7.45, 10.47], [0.11, 3.91, 10.58], [4.78, 13.04, 3.21], [10.89, 11.46, 13.43], [8.54, 12.92, 7.78], [13.43, 3.19, 0.91], [8.86, 9.13, 6.4], [1.73, 0.68, 3.75], [11.87, 6.47, 9.53], [1.84, 9.68, 12.49], [6.17, 5.91, 7.64], [12.61, 8.88, 7.24], [9.87, 13.13, 4.6], [5.74, 4.46, 2.38], [8.81, 2.01, 7.39], [12.37, 13.0, 7.2], [12.05, 6.13, 13.52], [4.61, 11.47, 10.81], [3.35, 14.2, 8.61], [4.27, 5.77, 11.99], [4.97, 8.84, 2.58], [12.46, 2.46, 10.29], [4.04, 10.75, 5.7], [3.58, 4.04, 10.47], [6.61, 8.15, 12.53], [12.39, 2.27, 7.99], [2.18, 1.86, 8.86], [6.11, 6.5, 5.37], [1.9, 12.58, 7.34], [13.86, 0.5, 7.53], [7.9, 0.34, 13.94], [2.51, 2.85, 14.02], [3.81, 0.93, 2.75], [3.44, 3.11, 5.24], [13.56, 5.96, 5.26], [5.88, 10.08, 4.49], [12.08, 12.1, 9.41], [3.73, 9.15, 7.44], [10.86, 10.3, 6.57], [10.03, 8.25, 0.88], [4.85, 0.04, 6.55], [7.14, 0.9, 9.65], [14.22, 3.85, 4.54], [1.3, 11.09, 9.02], [2.64, 4.57, 6.87], [1.42, 7.94, 10.86], [13.39, 8.8, 0.35], [13.93, 7.21, 3.23], [12.82, 9.12, 3.95], [8.03, 9.44, 1.24], [12.47, 3.22, 3.08], [5.41, 2.24, 6.32], [13.39, 12.64, 3.98], [7.17, 11.0, 8.35], [7.21, 1.35, 3.11], [0.26, 13.72, 2.24], [2.72, 8.54, 2.98]]}}, "density": {"method": "The volume that VASP's r²SCAN+rVV10 gave after the learned potential's quench.", "known_error": "It was about 4% under the measured density in 32 chalcogenide glasses and films.", "g_per_cm3": 3.7}, "thermal_conductivity": {"method": "Calculated by the harmonic theory of Allen and Feldman, in r²SCAN+rVV10 without spin, by our plane-wave PAW DFT code. That relaxed the cell's atoms again at its volume, to 0.003 eV/Å, and found its force constants by perturbation theory, at 300 eV and Γ. They were interpolated to 4×4×4 wavevectors, with the long-ranged forces of the Born charges. A mode's diffusivity sums its couplings to the others by the heat flux, and we gave that sum's delta function a Gaussian's standard deviation of 0.4 meV, which is four spacings of the lower half of the modes. The modes have Bose–Einstein statistics, and the structure is frozen at every temperature. Anharmonicity, the long free paths of sound waves, any electrons' heat and a film's interfaces are left out.", "known_error": "It usually reads low, and it failed its check on changes. For about 35 chalcogenide glasses and films at room temperature, it gave a median of about 0.75 of the measured value, and 0.6 to 1.15 for eight in ten. Most bulk selenides read about 0.7, as did Ge₂Sb₂Te₅, the best-measured film, while one laboratory's films and two Te-rich glasses mostly read high. It followed the changes among bulk Ge–Ga–Se glasses, but among like tellurides it did worse than assuming none. Other temperatures are unchecked, and many such glasses soften or crystallise below 600 K.", "at_300_k_w_per_m_k": 0.136, "along_x_y_and_z_at_300_k_w_per_m_k": [0.124, 0.139, 0.145], "by_temperature_w_per_m_k": {"100 K": 0.127, "150 K": 0.132, "200 K": 0.134, "250 K": 0.135, "300 K": 0.136, "400 K": 0.136, "500 K": 0.137, "600 K": 0.137}}, "dielectric_response": {"method": "Perturbation theory in r²SCAN+rVV10 by our DFT code, on one shifted k-point, with the ions' part from the harmonic modes at Γ. One soft mode can dominate that part in a cell.", "known_error": "These weren't checked against measurements, and defect levels in a quenched cell's gap can inflate them. In 99 chalcogenide cells the electronic constant was a median 6% above that of a method in VASP, and the static one 9%.", "electronic_dielectric_constant": 6.98, "static_dielectric_constant": 7.98, "mean_born_charges_e": {"As": 1.61, "S": -0.24, "Se": 0.0}}, "run_times": ["r²SCAN+rVV10 relaxation, perturbation theory with a field and Allen–Feldman sums in our DFT code (98 atoms): 968 s on 16 vCPUs (AMD EPYC)."]}